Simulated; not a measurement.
{"formula": "Hf3CoAl3Ge2", "space_group": "P-62m", "property": "magnetic moments under pressure", "method": {"name": "r²SCAN, from cells of slightly less and more volume with the shape and atoms relaxed, at 0 K", "program": "dft", "known_error": "In our tests of r²SCAN on three strongly magnetic metals, the net moment's fall with pressure was within 12% of the measured one in two of them, but three times too small in YFe₂, and in 29 crystals whose d ln m/d ln V was 1 or more, another meta-GGA found no magnetic order in half, and typically differed by a factor of two in the rest."}, "notes": ["The values leave out spin–orbit coupling.", "The remaining notes are on the crystal's structure and ground state.", "r²SCAN puts the magnetic metals Cr, Fe and Co too low in energy beside many of their compounds, so one that has been made can seem unstable, most of all where that element is among its competing phases.", "r²SCAN can give a metal moments that are too large, or that the real one lacks, and can choose the wrong order."], "values": {"log_moment_slope_with_log_volume": 1.2, "hydrostatic_bulk_modulus_GPa": 136}, "structure": {"cell": {"a": 6.664, "c": 3.853}, "sites": [["Hf", "3f", 0.39, 0, 0], ["Co", "1a", 0, 0, 0], ["Al", "3g", 0.7658, 0, 0.5], ["Ge", "2d", "1/3", "2/3", 0.5]], "relaxed_in": "r²SCAN", "starting_structure": "a calculated one from the Alexandria database"}, "ground_state": {"method": "r²SCAN", "program": "dft", "energy_above_hull_meV_per_atom": 25, "magnetic_order": "ferromagnetic"}, "notes_on_the_results": {"notes": ["With 2% less and more volume (steps of 0.02 in ln V), and the shape and atoms relaxed, in the same magnetic order, the pressure changes by +2.84 and −2.61 GPa, which is a bulk modulus of 136 GPa. Each 1% of volume changes a by 0.34% and c by 0.31%.", "The integral of the spin density's size, which is 0.20 μB per atom, changes by −2.38% when squeezed and by +2.41% when stretched, so d ln m/d ln V is 1.20. The net moment changes by −0.020 and +0.020 μB per formula unit."]}, "run_times": {"this_property": ["r²SCAN relaxation in a fixed cell, 5 runs (9 atoms, 832 k-points, spin-polarised): from 23 s (2 steps) to 51 s (4 steps) on 16 vCPUs (AMD EPYC), summing to 2.6 min."]}}